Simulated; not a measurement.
{"subject": "Diffusion of one Cu adatom on W(110) with Mo in a quarter of its top layer", "series": ["Adatoms on W(110) with Mo in a quarter of its top layer, in which the adatom changes", "Cu adatoms on W(110), with a solute in a quarter of its top layer, in which the solute changes"], "substrate": "The cell has Mo₄W₆₀ and one adatom, in 10.95 × 10.95 Å at 109°, and is 22.2 Å high. It was cut from the bcc crystal (a = 3.162 Å in r²SCAN+rVV10), with close-packed rows along x, and its lowest 32 atoms are held. The added element's arrangement is a chosen model, p(2×2), and wasn't compared with others, such as mixed, clustered or misfitted ones. The clean slab was relaxed in each semilocal method, also from one random shake, which found nothing lower by over 0.02 eV. No other reconstruction was tried, whatever the real face does.", "method": {"r²SCAN+rVV10": "Plane-wave PAW in the DFT code, with a cutoff of 450 eV (the middle of a smooth one), 3 × 3 k-points centred on Γ, Gaussian smearing of 0.15 eV extrapolated to zero, and a dipole correction. Sites and saddles were run without spin, unless a test of each found a lower magnetic state. Each site and saddle is converged to 0.03 eV/Å on DFT's own forces, and each saddle's DFT curvature along its path is negative or nearly zero, unless a doubt says otherwise. Forces had an SCF tolerance of 1e-6 eV an atom, which is looser than the default. Each energy had the default, and the program's search for lower electronic states.", "PBEsol": "Converged in the same way at its own lattice constant (-0.2%), with a cutoff of 420 eV. Its points began at r²SCAN+rVV10's, and it had no search of its own for other sites or paths.", "RPBE": "Converged in the same way at its own lattice constant (+1.1%), with a cutoff of 420 eV. Its points began at r²SCAN+rVV10's, and it had no search of its own for other sites or paths.", "search": "The learned potential PET-MAD-S v1.6.0, corrected to this case's 21 r²SCAN+rVV10 points, proposed the structures. From 14 unlike places it found 3 sites and traced 8 paths between sites, and 6 exchanges with one surface atom, of which DFT followed the lowest if it came within about 0.6 eV of the hops. Every energy here is DFT's, but which sites a saddle joins, and the stability of each point in other directions, rest on that corrected potential. An exchange that DFT didn't follow can still end far below the adatom's lowest site.", "left_out": "The energies have no zero-point or thermal part, and no spin–orbit coupling. The cell is neutral, and the surface has no defects but those named."}, "known_errors": ["No measurement on a strained, capped, alloyed or partly covered metal was compared. Against 87 measured barriers on flat faces, mostly of metals, r²SCAN+rVV10's median error is 26% (0.08 eV), more often too high than too low, which misses our mark of 20%. Between cases that share an adatom or a substrate and differ by over 0.1 eV, it has the right order in 169 of 186 pairs, with a mean error of 47% of the mean difference. The measurements have errors too, and those of different laboratories sometimes differ severalfold. On the 67 that all three have, the median errors are 25% in r²SCAN+rVV10, 26% in PBEsol and 19% in RPBE.", "Against 26 measured adsorption energies of metal atoms, nearly all on metals, r²SCAN+rVV10's median error is 26% (0.53 eV; always guessing the measured median gives 15%), and it binds too strongly in 21. That misses our mark of 10%.", "A harder search from other starts, begun on another potential, was made for 24 random cases of this sort. It changed none of 31 barriers by over 0.03 eV, and 2 more had a value in only one of the searches. Rearranged structures are only met by chance, and it met one over 0.1 eV below the usual search's lowest in 1 of those cases. In one its lowest site was 1.6 eV (20%) higher.", "In 15 random cases on flat metals, two more layers with a finer k-mesh and more vacuum changed barriers by a mean of 0.01 eV (2% of their mean size) and at most 0.03 eV, and adsorption energies by a mean of 0.04 eV (1% or less of their mean size) and at most 0.14 eV. In 1 case the larger cell gave no barrier. In one more the two cells' lowest sites were unlike structures, 2.8 eV apart.", "In 11 random cases on flat metals, a wider cell changed barriers by a mean of 0.01 eV (3% of their mean size) and at most 0.07 eV, and adsorption energies by a mean of 0.04 eV (1% of their mean size) and at most 0.11 eV. In one more the two cells' lowest sites were unlike structures, 1.1 eV apart."], "meanings": "An adsorption energy is from the clean slab and the free atom, and is negative where the atom binds. A barrier for hopping is the highest saddle on the lowest route that was found from the adatom's lowest site to a copy of it, less that site's energy. A structure counts as rearranged, and not as a site, if an atom of the slab has left its place, or if the adatom lies over 2 Å below where it would touch the slab from above (by covalent radii).", "energies_eV": {"barrier for hopping, in the easiest direction": {"r²SCAN+rVV10": 0.396, "PBEsol": 0.385, "RPBE": 0.321}, "adsorption energy": {"r²SCAN+rVV10": -3.924, "PBEsol": -3.876, "RPBE": -3.08}}, "agreement_between_methods": ["The barrier for hopping spans 0.075 eV among these 3 methods, or 20% of their mean size.", "The adsorption energy spans 0.844 eV among these 3 methods, or 23% of their mean size.", "They agree on the sign of each energy that more than one of them gives."], "rates_per_second": {"about": "At 25, 100, 250 and 400 °C, for crossing one copy of that saddle from the site that its barrier counts from, by transition-state theory with no tunnelling or recrossing. Every method takes r²SCAN+rVV10's prefactors, which treat the adatom alone, on a held slab, as a quantum harmonic oscillator. The prefactors haven't been checked against measurements, and an error of 0.1 eV in a barrier changes a rate 49-fold at 25 °C and 5.6-fold at 400 °C.", "hopping, in the easiest direction": {"prefactor": "1.8e12, 1.7e12, 1.7e12, 1.7e12 (from vibrations of 1.6, 3.6 and 5.6 THz at the site, and 3.2 and 5.7 THz across the saddle)", "r²SCAN+rVV10": "3.5e5, 7.8e6, 2.7e8, 1.9e9", "PBEsol": "5.4e5, 1.1e7, 3.4e8, 2.3e9", "RPBE": "6.6e6, 8.1e7, 1.4e9, 6.9e9", "fastest_over_slowest": "19, 10, 5.3, 3.6"}}, "routes_in_r²SCAN+rVV10": {"barrier for hopping, in the easiest direction": "Routes of this height span the whole plane. On the corrected potential one of them has 3 moves, of 2.9, 1.4 and 1.2 Å, and advances by (-5.5, 0.0) Å."}, "sites_and_saddles_in_r²SCAN+rVV10": {"lowest site": {"place": "0.3 Å from a long bridge (the lattice's own site)", "nearest_neighbours_A": "2 W at 2.51, 1 W at 2.69", "height_over_the_clean_slab's_outermost_atom_A": 1.87, "most_displaced_atom_of_the_slab": "W, by 0.05 Å", "adatom's_Bader_charge_e": -0.26, "adatom's_Hirshfeld_moment_muB": 0.0, "change_in_the_work_function_eV": -0.21, "atoms_around_the_adatom_A": "Cu 0.00 0.00 0.00; W 1.18 1.16 -1.89; W -0.70 -1.50 -1.89; W -1.60 1.13 -1.85; Mo 2.05 -1.45 -1.83; W 0.23 -0.16 -4.04; Mo 0.22 3.72 -1.87; Mo -3.43 -1.45 -1.87"}, "saddle of the hop": {"energy_over_the_lowest_site_eV": 0.396, "place": "a short bridge", "nearest_neighbours_A": "1 W at 2.47, 1 Mo at 2.49", "height_over_the_clean_slab's_outermost_atom_A": 2.02, "most_displaced_atom_of_the_slab": "Mo, by 0.05 Å", "adatom's_Bader_charge_e": -0.18, "adatom's_Hirshfeld_moment_muB": 0.0, "change_in_the_work_function_eV": -0.29, "adatom's_rough_share_of_the_motion_along_the_path": 0.99, "atoms_around_the_adatom_A": "Cu 0.00 0.00 0.00; W -0.47 1.30 -2.04; Mo 0.49 -1.37 -2.02; W 2.28 1.24 -2.01; W -2.26 -1.30 -2.02; W -3.19 1.27 -2.02; W 3.21 -1.33 -2.03"}, "other site 1": {"energy_over_the_lowest_site_eV": 0.078, "place": "a long bridge (the lattice's own site)", "nearest_neighbours_A": "1 W at 2.48, 1 Mo at 2.51, 1 W at 2.85, 1 W at 2.94", "height_over_the_clean_slab's_outermost_atom_A": 1.87, "most_displaced_atom_of_the_slab": "Mo, by 0.06 Å", "adatom's_Bader_charge_e": -0.24, "adatom's_Hirshfeld_moment_muB": 0.0, "change_in_the_work_function_eV": -0.21, "atoms_around_the_adatom_A": "Cu 0.00 0.00 0.00; W 0.87 1.35 -1.90; Mo -1.01 -1.32 -1.88; W 1.74 -1.27 -1.85; W -1.88 1.29 -1.86; W -0.07 0.01 -4.04"}}, "clean_surface": {"work_function_eV": {"r²SCAN+rVV10": 4.9, "PBEsol": 4.84, "RPBE": 4.59}, "top_layer's_d_band_centre_from_the_Fermi_level_eV": {"r²SCAN+rVV10": {"Mo": -0.17, "W": -0.02}}}, "free_atom": {"moment_muB": {"r²SCAN+rVV10": 1.0, "PBEsol": 1.0, "RPBE": 1.0}}, "run_times": ["r²SCAN+rVV10 relaxation of a bulk metal in the DFT code (1 atoms): 9 s on 8 vCPUs (AMD EPYC).", "r²SCAN+rVV10 relaxation of a clean slab (64 atoms): 405 s on 16 vCPUs (AMD EPYC).", "search for sites and paths on the learned potential PET-MAD-S v1.6.0 (65 atoms): 377 s on 8 vCPUs (AMD EPYC).", "r²SCAN+rVV10 single points that steer the search in the DFT code, 4 runs (65 atoms): 58 to 154 s each on 16 vCPUs (AMD EPYC, Intel Xeon).", "search for sites and paths on the learned potential PET-MAD-S v1.6.0, corrected to the DFT points so far, 2 runs (65 atoms): 222 to 329 s each on 8 vCPUs (AMD EPYC, Intel Xeon).", "r²SCAN+rVV10 points that settle a minimum, and its search for lower states, in the DFT code, 2 runs (65 atoms): 638 to 1,408 s each on 16 vCPUs (AMD EPYC, Intel Xeon Platinum 8175M).", "r²SCAN+rVV10 points that settle a saddle, and its search for lower states, in the DFT code, 2 runs (65 atoms): 695 to 1,038 s each on 16 vCPUs (AMD EPYC 9755, Intel Xeon).", "r²SCAN+rVV10 single point of a clean slab, with the search for lower states, in the DFT code (64 atoms): 866 s on 16 vCPUs (AMD EPYC 9755).", "r²SCAN+rVV10 states of a free atom in the DFT code (1 atoms): 31 s on 8 vCPUs (AMD EPYC).", "r²SCAN+rVV10 single points for the adatom's vibrations in the DFT code, 2 runs (65 atoms): 312 to 365 s each on 16 vCPUs (Intel Xeon).", "PBEsol relaxation of a bulk metal in the DFT code (1 atoms): 8 s on 8 vCPUs (AMD EPYC).", "PBEsol relaxation of a clean slab, 2 runs (64 atoms): 28 to 292 s each on 16 vCPUs (AMD EPYC).", "PBEsol single point of a clean slab, with the search for lower states, in the DFT code (64 atoms): 175 s on 16 vCPUs (AMD EPYC 9R45).", "PBEsol states of a free atom in the DFT code (1 atoms): 11 s on 8 vCPUs (AMD EPYC).", "PBEsol points that settle a minimum, and its search for lower states, in the DFT code, 2 runs (65 atoms): 295 to 405 s each on 16 vCPUs (AMD EPYC, Intel Xeon 6975P-C).", "PBEsol points that settle a saddle, and its search for lower states, in the DFT code, 2 runs (65 atoms): 275 to 337 s each on 16 vCPUs (AMD EPYC, Intel Xeon).", "RPBE relaxation of a bulk metal in the DFT code (1 atoms): 7 s on 8 vCPUs (AMD EPYC).", "RPBE relaxation of a clean slab, 2 runs (64 atoms): 27 to 225 s each on 16 vCPUs (AMD EPYC).", "RPBE single point of a clean slab, with the search for lower states, in the DFT code (64 atoms): 332 s on 16 vCPUs (AMD EPYC).", "RPBE states of a free atom in the DFT code (1 atoms): 11 s on 8 vCPUs (AMD EPYC).", "RPBE points that settle a minimum, and its search for lower states, in the DFT code, 2 runs (65 atoms): 385 to 648 s each on 16 vCPUs (AMD EPYC 9755).", "RPBE points that settle a saddle, and its search for lower states, in the DFT code, 2 runs (65 atoms): 255 to 392 s each on 16 vCPUs (AMD EPYC)."]}